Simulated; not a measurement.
{"formula": "Sr2CaMoO6", "space_group": "P2_1/c", "property": "Seebeck coefficient against doping and temperature", "of": {"carriers": "holes"}, "method": {"name": "Boltzmann equation at a constant relaxation time, on r²SCAN's bands with spin–orbit coupling", "program": "The DFT code and BoltzTraP2 26.3.1", "known_error": "In our only tests with gaps over 1 eV in r²SCAN, on three oxides and TiCoSb, whose gaps reach 2.2 eV, it fell short of all 14 measured coefficients, typically by a third. Our checks add no k-points between the lines that a note describes, so a value can occasionally be off by several times what they show, above all where many bands cross near an edge, as in a supercell."}, "notes": ["Each mass is that of one parabolic band with as many holes and the same conductivity or Seebeck coefficient.", "The values without an axis are for grains of all orientations side by side. In so low a symmetry the axes are the conductivity's principal ones, which are found anew at each doping and temperature.", "While one sign of carrier conducts, the coefficient depends on how the relaxation time changes with energy, and not on its length. The second set of values has scattering in proportion to the density of states, which in doped crystals missed measurements by more, nearly always falling short, and sometimes had the wrong sign.", "Doping only moves the Fermi level in the static crystal's bands, which is crude at 10²¹ per cm³. Phonon drag and polarons are left out, and whether the crystal can be so doped or so heated isn't calculated.", "The remaining notes are on the crystal's structure and ground state.", "The gap in r²SCAN is typically 20 to 30% too narrow, by our tests."], "caution": "Some of these results are doubtful; see the notes after them.", "structure": {"cell": {"a": 5.749, "b": 5.871, "c": 9.979, "beta": 124.98}, "sites": [["Sr", "4e", 0.2583, 0.044, 0.7486], ["Ca", "2a", 0, 0, 0], ["Mo", "2d", 0.5, 0, 0.5], ["O", "4e", 0.191, 0.0268, 0.2733], ["O", "4e", 0.2714, 0.687, 0.04], ["O", "4e", 0.3644, 0.2322, 0.0475]], "relaxed_in": "r²SCAN", "starting_structure": "a measured one from the Crystallography Open Database"}, "values": {"net_doping_per_cm3": [1e+18, 1e+19, 1e+20, 1e+21], "seebeck_coefficient_microvolt_per_K": {"300 K": [816, 617, 419, 221], "600 K": [867, 668, 470, 271], "900 K": [908, 709, 511, 313]}, "seebeck_coefficient_with_scattering_by_density_of_states_microvolt_per_K": {"300 K": [814, 615, 418, 228], "600 K": [878, 679, 481, 283], "900 K": [910, 712, 513, 315]}, "seebeck_coefficient_by_axis_microvolt_per_K": {"best conducting": {"300 K": [798, 599, 401, 203], "600 K": [850, 651, 453, 254], "900 K": [916, 718, 520, 321]}, "second": {"300 K": [835, 637, 439, 240], "600 K": [882, 683, 485, 286], "900 K": [891, 693, 495, 297]}, "third": {"300 K": [824, 626, 427, 224], "600 K": [872, 674, 475, 277], "900 K": [916, 718, 520, 322]}}, "conductivity_over_relaxation_time_1e18_per_ohm_m_s": {"300 K": [0.0025, 0.025, 0.25, 2.3], "600 K": [0.0017, 0.017, 0.17, 1.7], "900 K": [0.0015, 0.015, 0.15, 1.5]}, "conductivity_over_relaxation_time_by_axis_1e18_per_ohm_m_s": {"best conducting": {"300 K": [0.0033, 0.033, 0.33, 3.0], "600 K": [0.002, 0.02, 0.2, 1.9], "900 K": [0.0017, 0.017, 0.17, 1.7]}, "second": {"300 K": [0.0023, 0.023, 0.23, 2.3], "600 K": [0.0019, 0.019, 0.19, 1.9], "900 K": [0.0016, 0.016, 0.16, 1.5]}, "third": {"300 K": [0.0018, 0.018, 0.18, 1.7], "600 K": [0.0013, 0.013, 0.13, 1.2], "900 K": [0.0011, 0.011, 0.11, 1.1]}}, "fermi_level_below_the_valence_band_top_eV": {"300 K": [-0.2, -0.14, -0.08, -0.02], "600 K": [-0.44, -0.32, -0.2, -0.08], "900 K": [-0.69, -0.51, -0.33, -0.15]}, "conductivity_mass_in_electron_masses": {"300 K": [11, 11, 11, 12], "600 K": [16, 16, 16, 17], "900 K": [19, 19, 19, 19]}, "seebeck_mass_in_electron_masses": {"300 K": [12, 12, 12, 11], "600 K": [9.0, 9.0, 9.0, 8.7], "900 K": [8.2, 8.2, 8.2, 8.1]}, "highest_power_factor_over_relaxation_time_1e10_W_per_m_K2_s": {"300 K": 11, "600 K": 12, "900 K": 14}, "doping_at_that_power_factor_per_cm3": {"300 K": 1e+21, "600 K": 1e+21, "900 K": 1e+21}, "seebeck_coefficient_at_that_power_factor_microvolt_per_K": {"300 K": 221, "600 K": 271, "900 K": 313}, "gap_of_these_bands_eV": 2.77}, "ground_state": {"method": "r²SCAN", "program": "dft", "energy_above_hull_meV_per_atom": 0, "magnetic_order": "none"}, "notes_on_the_results": {"notes": ["The holes are so heavy that they may hop rather than move in bands, which the calculation assumes.", "The bands have a gap of 2.77 eV, against a gap of 2.77 eV without spin–orbit coupling.", "Within 0.3 eV of their top, the valence bands have maxima at a point near k = (0.03, 0.35, −0.26) (one valley), at the zone-boundary point k = (0, 0.5, 0.5) (one valley, 0.01 eV lower), at a point near k = (0.28, 0, −0.09) (2 valleys, 0.10 eV lower), at a point near k = (0.25, 0, 0.17) (2 valleys, 0.12 eV lower) and further off at other points. Here k is in the reciprocal axes of the conventional cell. Valleys with a barrier of under 15 meV between them count as one. Where two bands cross, the interpolation can make the crossing look like a valley.", "The sums count the calculated bands' states within 1.2 eV of the band edges, with BoltzTraP2's limit on the Fermi function's argument (fd._FD_XMAX) set to 60. For the second set, our script finds the mean squared velocity at each energy in bins of 0.005 meV, on up to eight randomly shifted k-meshes.", "BoltzTraP2 interpolated the bands from 562 k-points that symmetry leaves distinct, and misses further points near the edges by about 1 meV. The crystal's lattice planes lie up to 8.2 Å apart, so each k-point near a band edge was put on a line of 12 across the zone, at right angles to those planes. As a check, the sums were repeated with lines of half as many, and with a Fourier series that is smoother from one line to the next, each time with other random shifts. That changes the given tables of Seebeck coefficients and conductivities by 3% or less, with a coefficient's size taken as at least 86 μV/K and at most 500.", "The highest power factor is sought among the dopings of 10¹⁷ to 10²¹ per cm³ that give the coefficient the carriers' own sign, and leave the Fermi level within 0.5 eV of the gap. At 300, 600 and 900 K it is still rising at one of those limits."]}, "run_times": {"this_property": ["r²SCAN+SOC single point with band energies, 4 runs (20 atoms, 36 k-points): from 32 s (bands at 48 k-points) to 4.3 min (bands at 190 k-points) on 16 vCPUs, summing to 7.3 min.", "BoltzTraP2, band interpolation and Boltzmann transport, 3 runs (20 atoms, 23 bands): from 25 s (562 irreducible k-points) to 28 s (286 irreducible k-points) on 4 vCPUs (AMD EPYC), summing to 80 s.", "BoltzTraP2, band interpolation and search for valleys (20 atoms, 23 bands, 188 irreducible k-points): 3 s on 4 vCPUs (AMD EPYC).", "Together these used 2.1 vCPU-hours."]}}